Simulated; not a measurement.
{"formula": "KCl", "space_group": "Fm-3m", "property": "relaxed structure and ground state", "method": {"name": "optB86b-vdW", "program": "VASP 6.6.1", "in_general": "The crystal is relaxed with density functional theory in VASP, a plane-wave PAW code, using optB86b-vdW, a nonlocal van der Waals functional, with spin. DFT starts from a learned potential's guess (PET-MAD or PET-OMat) where that lies near the starting structure, and from the starting structure too where the guess goes far. A few collinear magnetic orders are tried wherever a moment survives, and the relaxation keeps the starting symmetry unless such an order lowers it. All this is at 0 K, for perfectly ordered crystals, without zero-point energy, spin–orbit coupling or a Hubbard U. VASP gives the energies, forces and stresses, and our own optimiser moves the atoms and the cell, with the stress corrected for the finite cutoff."}, "values": {"volume_Å3_per_atom": 30.52, "density_g_per_cm3": 2.03, "formation_energy_eV_per_atom": -2.171, "band_gap_eV": 5.19, "least_direct_gap_eV": 5.19, "magnetic_order": "none"}, "structure": {"cell": {"a": 6.25}, "sites": [["K", "4a", 0, 0, 0], ["Cl", "4b", 0.5, 0.5, 0.5]], "relaxed_in": "optB86b-vdW", "starting_structure": "a measured one from the Crystallography Open Database", "before_relaxation": {"space_group": "Fm-3m", "cell": {"a": 6.288}, "sites": [["K", "4a", 0, 0, 0], ["Cl", "4b", 0.5, 0.5, 0.5]]}}, "measured": ["Measured at 298 K: a = 6.288 Å (Walker et al., American Mineralogist 89, 204, 2004; COD 9003112). The relaxed volume is 1.8% smaller."], "notes_on_the_results": {"notes": ["Relaxed KCl: space group Fm-3m, 2 atoms in the primitive cell, 30.52 Å³ per atom, 2.03 g/cm³", "Neighbours: K has 6 Cl at 3.13 Å [KCl₆ octahedron]. Cl has 6 K at 3.13 Å.", "Formation energy: −2.171 eV per atom, from bcc K (space group Im-3m) and Cl₂ molecules.", "Magnetism: no moments survive from a start with parallel spins.", "Band gap (optB86b-vdW): 5.19 eV, direct, at Γ."]}, "run_times": {"this_calculation": ["VASP, optB86b-vdW single point, 2 runs (2 atoms): 9 s (4×4×4 k-mesh, spin-polarised, light settings) and 9 s (7×7×7 k-mesh) on 16 vCPUs (AMD EPYC).", "The learned potential PET-OMat, finite-difference Hessian to precondition DFT's relaxation (2 atoms): 11 s on 4 vCPUs (AMD EPYC).", "VASP, optB86b-vdW relaxation (2 atoms, 4×4×4 k-mesh, 3 steps): 24 s on 16 vCPUs (AMD EPYC).", "VASP, optB86b-vdW single point with band energies (2 atoms, 5×5×5 k-mesh, bands at 47 k-points): 16 s on 16 vCPUs (AMD EPYC).", "Together these used 16 vCPU-minutes."]}}